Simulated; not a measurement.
{"formula": "CuZn2AlS4", "space_group": "I-42m", "property": "second-order optical susceptibility", "method": {"name": "r²SCAN perturbation theory to third order, for the electrons at low frequency with the ions held", "program": "The DFT code, with our own scripts for the figures over directions", "known_error": "In our tests on 17 crystals with gaps over 1.5 eV in r²SCAN, a main entry was typically 15% from the one measured with infrared light and at worst 3 times it, in NaNO₂, and small entries were far rougher."}, "notes": ["The response has local fields but no excitons, and keeps r²SCAN's own gap, which is about 2.2 eV on its k-mesh, though a mesh can miss the band edges.", "d is half of χ⁽²⁾, in Voigt's notation with x, y and z along a, b and c. Symmetry, and Kleinman's at low frequency, gives the entries that aren't listed, and all change sign in the inverted crystal.", "A powder's d is Kurtz and Perry's root mean square over orientations, which ignores phase matching. The largest d is a size, without its sign.", "Miller's ratio is the powder's d over the cube of the mean linear susceptibility.", "A direction in square brackets is a lattice vector's.", "The remaining notes are on the crystal's structure and ground state.", "r²SCAN puts Cu's and Ag's filled d levels too high, so such a compound's gap is typically 0.6 to 1.1 eV too narrow, and can close."], "caution": "Some of these results are doubtful; see the notes after them.", "structure": {"cell": {"a": 5.342, "c": 10.63}, "sites": [["Cu", "2a", 0, 0, 0], ["Zn", "4d", 0, 0.5, 0.25], ["Al", "2b", 0, 0, 0.5], ["S", "8i", 0.2463, 0.2463, 0.3786]], "relaxed_in": "r²SCAN", "starting_structure": "a calculated one, made by putting other elements into a structure from the Materials Project or the Crystallography Open Database and relaxing it with the learned potential PET-OMat"}, "values": {"powder_d_pm_per_V": 2.09, "largest_d_with_pump_and_harmonic_polarised_alike_pm_per_V": 2.86, "light_polarised_for_that_d": "along [221]", "d_pm_per_V": {"d14": -2.48}, "refractive_indices_for_light_polarised": {"across c": 2.396, "along c": 2.386}, "miller_ratio_pm_per_V": 0.02}, "ground_state": {"method": "r²SCAN", "program": "dft", "energy_above_hull_meV_per_atom": 1, "magnetic_order": "none"}, "notes_on_the_results": {"notes": ["The k-points, the basis and the real-space grids leave an error of up to about 21% of the largest entry of χ⁽²⁾. That is the program's own bound, whose part from the k-points was 2 to 25 times the true error in our tests. Where copper's 3d shell is filled, it lies too high in r²SCAN, which tends to make the gap far too narrow, so the electrons' response may be several times too large."]}, "run_times": {"this_property": ["r²SCAN DFPT Raman tensors and χ⁽²⁾ with their ground state, 2 runs (8 atoms, 6×6×6 k-mesh for the field's response in a reduced basis): 3.9 min (6×6×6 k-mesh) and 5.4 min (5×5×5 k-mesh) on 16 vCPUs."]}}